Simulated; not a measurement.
{"formula": "Li3GdSb2", "space_group": "P-3m1", "property": "orbital make-up of the electronic states", "method": {"name": "r²SCAN, with Löwdin's projections of the states", "program": "our DFT code", "known_error": "In our tests on 61 crystals, our DFT code and VASP agreed within 0.05 eV on a centre and 1 point on a share nine times in ten, but another choice of orbitals often changes a share by 10 to 60% of itself, and typically moves a centre by 0.1 eV, or by 0.3 for an early metal's d and 0.7 for a metal's p."}, "notes": ["Our DFT code projects the states on free atoms' orbitals, made orthogonal by Löwdin's method, and our own script averages over energy, so counts and shares are approximate.", "A shell's centre is the mean energy of the middle 80% of its filled states, over all its element's atoms, and its marks are the means around their 10% and 90% points. Its count includes its share of the bonds, so a formally empty shell has one too.", "r²SCAN puts Gd's filled 4f states about 3 eV too high, and its empty ones too low.", "Energies are from the valence-band top, and states are counted down to −12 eV, or −17 for Gd 5d, Sb 5s and Sb 5p. A shell may have gaps between its marks, so its centre is a mean and needn't be a level. Weight in a distant band can pull a mark far out, and the centre too.", "The shares of the highest filled and the lowest empty state are means over any states that are degenerate with them. Those within 0.3 eV can differ, since a flatter band nearby can outweigh that state.", "The rest of the states lies in shells that aren't named, such as most elements' outer s, or in no orbital, as between the atoms. Most metals' empty p shells aren't projected on, so their neighbours' counts and shares take in part of that weight.", "The d shell of Gd is wide enough to take in part of the neighbours' states, so its weight in the filled states can be too high.", "These states are calculated without spin–orbit coupling, which would split Gd 4f and Sb 5p, and could mix or swap the make-up of the band edges.", "The remaining notes are on the crystal's structure and ground state.", "With spin–orbit coupling a gap in r²SCAN is usually too narrow, so it needn't be nearer the real one than the gap without.", "r²SCAN can choose the wrong magnetic order, or give one to a crystal that really has none."], "caution": "The crystal's structure or ground state is in some doubt; see the notes after the results.", "values": {"filled_shells": {"Gd 5d": {"electrons_per_atom": 2.0, "centre_eV": null, "lower_mark_eV": null, "upper_mark_eV": -1.3}, "Gd 4f": {"electrons_per_atom": 7.1, "centre_eV": -6.0, "lower_mark_eV": -6.0, "upper_mark_eV": -6.0}, "Sb 5s": {"electrons_per_atom": 1.6, "centre_eV": -9.25, "lower_mark_eV": -9.7, "upper_mark_eV": -8.0}, "Sb 5p": {"electrons_per_atom": 4.4, "centre_eV": -2.38, "lower_mark_eV": -3.8, "upper_mark_eV": -1.2}}, "shares_within_0.3_eV_of_the_valence_band_top_percent": {"Sb 5p": 81, "Gd 4f": 10, "Gd 5d": 5, "the rest": 4}, "shares_within_0.3_eV_of_the_conduction_band_bottom_percent": {"Gd 5d": 73, "Sb 5p": 8, "Gd 4f": 3, "Sb 5s": 1, "the rest": 14}, "shares_of_the_highest_filled_state_percent": {"Sb 5p": 79, "Gd 4f": 17, "the rest": 3}, "shares_of_the_lowest_empty_state_percent": {"Gd 5d": 83, "Sb 5p": 4, "the rest": 13}}, "structure": {"cell": {"a": 4.551, "c": 7.237}, "sites": [["Li", "1a", 0, 0, 0], ["Li", "2d", "1/3", "2/3", 0.1466], ["Gd", "1b", 0, 0, 0.5], ["Sb", "2d", "1/3", "2/3", 0.7503]], "relaxed_in": "r²SCAN", "starting_structure": "a calculated one, made by putting other elements into a structure from the Materials Project or the Crystallography Open Database and relaxing it with the learned potential PET-OMat"}, "ground_state": {"method": "r²SCAN", "program": "our DFT code", "energy_above_hull_meV_per_atom": 0, "magnetic_order": "antiferromagnetic"}, "notes_on_the_results": {"notes": ["Part of Gd 5d lies far down, among the s bands, which pull its lower mark down to −7.7 eV, and can pull its centre too, which comes out at −2.71 eV, so neither is given as a value.", "The remaining notes are on the crystal's structure and ground state.", "In r²SCAN, a gap as narrow as this crystal's is often half the real one, or less."]}, "run_times": {"this_property": ["Our DFT code, r²SCAN single point with density of states (12 atoms, 112 k-points, 672-point k-mesh for the density of states, spin-polarised): 50 s on 16 vCPUs (Intel Xeon)."]}}